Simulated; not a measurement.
{"formula": "AgSn2Sb", "space_group": "R-3m", "property": "plasma frequency and Fermi velocity", "method": {"name": "r²SCAN+rVV10", "program": "The DFT code and BoltzTraP2 26.3.1", "known_error": "In our tests on 28 metals, its plasma frequencies missed the measured ones by 13% in the median and were mostly too high, most of all in the magnets Fe and FeSn, at 1.7 and 2.6 times the measured."}, "notes": ["BoltzTraP2 interpolated the bands from 512 irreducible k-points. The sums over the Fermi surface are at 300 K, without spin–orbit coupling. The plasma frequency is Drude's, unscreened. All electrons are taken to have one mean free path λ, which isn't calculated. Correlations that make electrons heavier are left out."], "structure": {"cell": {"a": 4.211, "c": 20.105}, "sites": [["Ag", "3a", 0, 0, 0], ["Sn", "6c", 0, 0, 0.2574], ["Sb", "3b", 0, 0, 0.5]], "relaxed_in": "r²SCAN+rVV10", "starting_structure": "a calculated one from the Alexandria database"}, "values": {"plasma_frequency_eV": 7.11, "rms_fermi_velocity_1e5_m_per_s": 11.3, "resistivity_times_mean_free_path_1e-16_ohm_m2": 11.8, "lowest_plasma_frequency_eV": 6.92, "highest_plasma_frequency_eV": 7.48, "resistivity_times_mean_free_path_along_best_axis_1e-16_ohm_m2": 11.0, "resistivity_times_mean_free_path_along_worst_axis_1e-16_ohm_m2": 12.2}, "ground_state": {"method": "r²SCAN+rVV10", "program": "dft", "energy_above_hull_meV_per_atom": 116, "magnetic_order": "none"}, "notes_on_the_results": {"notes": ["The plasma frequency is 6.92 eV in the ab plane and 7.48 along c, with a root mean square of 7.11. On their own k-mesh, these sums have 0.39 states per eV and atom at the Fermi level.", "The resistivity times λ is 12.2 × 10⁻¹⁶ Ω m² in the ab plane and 11.0 along c, with a harmonic mean of 11.8."]}, "run_times": {"this_property": ["r²SCAN+rVV10 single point with band energies, 4 runs (4 atoms, 500 k-points): from 11 s (bands at 320 k-points) to 26 s (bands at 98 k-points) on 4 vCPUs, summing to 73 s.", "r²SCAN+rVV10 single point with band energies (4 atoms, 500 k-points, bands at 512 k-points): 9 s on 16 vCPUs (AMD EPYC).", "BoltzTraP2, band interpolation and Boltzmann transport, 3 runs (4 atoms, 6 bands): from 16 s (98 irreducible k-points) to 25 s (512 irreducible k-points) on 4 vCPUs (AMD EPYC), summing to 59 s.", "Together these used 11 vCPU-minutes."]}}